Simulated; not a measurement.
{"formula": "Ca4Ni3Bi8", "space_group": "P-4m2", "property": "optical response and colour of a metal", "method": {"name": "r²SCAN+rVV10", "program": "dft", "known_error": "In our tests on 21 metals, its reflectance near 633 nm missed the measured one by 4 percentage points in the median, but by 19 to 28 in copper, TiN and AuAl₂, and in an earlier test by 38 in VN."}, "notes": ["The spectrum is that of independent particles, without local fields or spin–orbit coupling. The free electrons' damping isn't calculated, but taken as 0.1 eV. The transitions between bands are smeared by 0.1 eV, and their lifetimes, which would smooth peaks and dips, are left out.", "A reflectance is a flat surface's at normal incidence, and the colour is that of its mirror reflection in daylight. They and ε are means over polarisations. The film is free-standing and has that mean ε, and the sunlight is AM1.5G. The sphere is far smaller than the wavelength, and a value for a range is a mean over photon energy. The dip is the lowest clear local minimum from 390 to 750 nm, and its place is only rough.", "The lowest plasmon is taken as the first energy at which ε₁ rises through zero with an ε₂ under 2, or under 5 if that zero is sharp. The strongest peak of energy loss can lie far higher. Over 8 eV ε₁ often grazes zero, so the plasmon can be many eV wide, and another zero could have counted. Its energy hasn't been tested against measurement."], "structure": {"cell": {"a": 4.505, "c": 19.446}, "sites": [["Ca", "2g", 0, 0.5, 0.1178], ["Ca", "2g", 0, 0.5, 0.6163], ["Ni", "1a", 0, 0, 0], ["Ni", "1b", 0.5, 0.5, 0], ["Ni", "1c", 0.5, 0.5, 0.5], ["Bi", "2e", 0, 0, 0.251], ["Bi", "2f", 0.5, 0.5, 0.2501], ["Bi", "2g", 0, 0.5, 0.439], ["Bi", "2g", 0, 0.5, 0.9314]], "relaxed_in": "r²SCAN+rVV10", "starting_structure": "a calculated one from the Alexandria database"}, "values": {"unscreened_plasma_energy_of_free_electrons_eV": 4.85, "least_unscreened_plasma_energy_over_polarisations_eV": 1.5, "polarisation_of_plasmon_and_onset": "across c", "lowest_plasmon_eV": 13.84, "interband_onset_eV": null, "reflectance_percent": {"450 nm": 46, "550 nm": 56, "633 nm": 67, "650 nm": 67}, "permittivity_at_633_nm": {"ε1": -8.8, "ε2": 7.9}, "dip_in_reflectance": {"wavelength_nm": 400, "reflectance_percent": 35}, "interband_ε2": {"0.5 eV": 80, "0.75 eV": 45, "1 eV": 24, "1.25 eV": 17, "1.5 eV": 11, "2 eV": 7.3, "3 eV": 4.9, "5 eV": 7.2}, "plasmonic_quality_−ε1/ε2_at_633_nm": 1.1, "colour_CIELAB": {"L*": 80, "a*": 5, "b*": 12, "C*": 13}, "sunlight_absorbed_by_an_opaque_piece_percent": 34, "daylight_through_a_10_nm_film_percent": 48, "width_of_hyperbolic_range_eV": 0.0, "absorption_of_a_small_sphere_in_water_um2_per_um3": {"400 to 700 nm": 28, "700 to 1350 nm": 5.4}, "mean_interband_ε2_from_800_to_2500_nm": 31}, "ground_state": {"method": "r²SCAN+rVV10", "program": "dft", "energy_above_hull_meV_per_atom": 66, "magnetic_order": "none"}, "notes_on_the_results": {"notes": ["The free electrons' plasma energy is 4.85 eV (5.8 across c and 1.5 along c). The plasmon is given for light polarised across c, where the crystal conducts best. With the transitions between bands, the lowest plasmon lies at 13.84 eV, where that polarisation's ε₁ rises through zero and ε₂, with the free electrons' part, is 0.48.", "Up to 8 eV, the mean ε₂ of the transitions between bands has a local peak of 8.5 at 3.7 eV. For light polarised across c, the ε₂ of the transitions between bands is already over 1 at 0.3 eV, the lowest energy that is looked at, so no onset is given. A clear window, in which it stays under 1 just above the plasmon, is looked for only where the plasmon lies under 5 eV.", "At 633 nm, by axis, ε is −13 + 7.0i across c and 0.05 + 9.7i along c. Depending on the polarisation, it reflects 79% across c and 42% along c, a contrast of 38 points by the unrounded values.", "Between 0.5 and 5 eV, a small sphere of it in water absorbs with its most prominent peak at 2.90 eV, where its cross-section for each volume is 46 μm² per μm³ and ε is −3.1 + 5.0i for the polarisation that absorbs most. By 5 eV that cross-section has risen further, to 64. The sphere's plasmon needs ε₁ near −3.5 and a small ε₂.", "From 2.16 eV to 4.99 eV, ε₁ is negative for one polarisation and positive for another, and that is the widest of several such stretches. But to count as hyperbolic it has to be larger in size than ε₂ in both, and no such range is 0.05 eV wide. Within that stretch it comes nearest at 2.75 eV, where ε is −4.7 + 5.3i across c and 4.1 + 4.6i along c."]}, "run_times": {"this_property": ["r²SCAN+rVV10 single point with independent-particle optics (15 atoms, 196 k-points, 98-point k-mesh for the optics, 255 bands, k·p interpolation between the k-points): 79 s on 16 vCPUs (AMD EPYC)."]}}